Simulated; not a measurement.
{"formula": "Rb4K2BiAs", "space_group": "P-6m2", "property": "orbital make-up of the electronic states", "method": {"name": "r²SCAN+rVV10, with Löwdin's projections of the states", "program": "our DFT code", "known_error": "In our tests on 61 crystals, our DFT code and VASP agreed within 0.05 eV on a centre and 1 point on a share nine times in ten, but another choice of orbitals often changes a share by 10 to 60% of itself, and typically moves a centre by 0.1 eV, or by 0.3 for an early metal's d and 0.7 for a metal's p."}, "notes": ["Our DFT code projects the states on free atoms' orbitals, made orthogonal by Löwdin's method, and our own script averages over energy, so counts and shares are approximate.", "A shell's centre is the mean energy of the middle 80% of its filled states, over all its element's atoms, and its marks are the means around their 10% and 90% points. Its count includes its share of the bonds, so a formally empty shell has one too.", "Energies are from the valence-band top, and states are counted down to −17 eV. A shell may have gaps between its marks, so its centre is a mean and needn't be a level. Weight in a distant band can pull a mark far out, and the centre too.", "The shares of the highest filled and the lowest empty state are means over any states that are degenerate with them. Those within 0.3 eV can differ, since a flatter band nearby can outweigh that state.", "These states are calculated without spin–orbit coupling, which would split Bi 6p and Rb 4p, and could mix or swap the make-up of the band edges.", "The remaining notes are on the crystal's structure and ground state.", "Without spin–orbit coupling, the gap in r²SCAN+rVV10 of a compound of Pb, Bi or Po can be far wider than the real one, as it is in PbTe and Bi₂Te₃.", "With spin–orbit coupling a gap in r²SCAN+rVV10 is usually too narrow, so it needn't be nearer the real one than the gap without."], "caution": "Some of these results are doubtful; see the notes after them.", "values": {"filled_shells": {"Rb 4p": {"electrons_per_atom": 6.0, "centre_eV": -12.33, "lower_mark_eV": -12.6, "upper_mark_eV": -12.1}, "K 3p": {"electrons_per_atom": 6.0, "centre_eV": -14.81, "lower_mark_eV": -15.0, "upper_mark_eV": -14.7}, "Bi 6s": {"electrons_per_atom": 1.8, "centre_eV": -9.0, "lower_mark_eV": -9.1, "upper_mark_eV": -8.9}, "Bi 6p": {"electrons_per_atom": 4.7, "centre_eV": -0.41, "lower_mark_eV": -0.9, "upper_mark_eV": -0.1}, "As 4s": {"electrons_per_atom": 1.8, "centre_eV": -8.45, "lower_mark_eV": -8.5, "upper_mark_eV": -8.4}, "As 4p": {"electrons_per_atom": 4.7, "centre_eV": -0.33, "lower_mark_eV": -0.9, "upper_mark_eV": -0.1}}, "shares_within_0.3_eV_of_the_valence_band_top_percent": {"As 4p": 49, "Bi 6p": 41, "the rest": 10}, "shares_within_0.3_eV_of_the_conduction_band_bottom_percent": {"Bi 6p": 8, "As 4s": 7, "As 4p": 7, "Bi 6s": 7, "the rest": 70}, "shares_of_the_highest_filled_state_percent": {"Bi 6p": 63, "As 4p": 32, "the rest": 5}, "shares_of_the_lowest_empty_state_percent": {"As 4s": 9, "Bi 6s": 9, "the rest": 82}}, "structure": {"cell": {"a": 6.041, "c": 11.082}, "sites": [["Rb", "2g", 0, 0, 0.3403], ["Rb", "2h", "1/3", "2/3", 0.1752], ["K", "1e", "2/3", "1/3", 0], ["K", "1f", "2/3", "1/3", 0.5], ["Bi", "1a", 0, 0, 0], ["As", "1d", "1/3", "2/3", 0.5]], "relaxed_in": "r²SCAN+rVV10", "starting_structure": "a calculated one from the Open Quantum Materials Database"}, "ground_state": {"method": "r²SCAN+rVV10", "program": "our DFT code", "energy_above_hull_meV_per_atom": 12, "magnetic_order": "none"}, "notes_on_the_results": {"notes": ["The highest energy at which Rb 4p holds most of the states is −11.99 eV, and the next band begins 2.85 eV above that. The highest energy at which K 3p holds most of the states is −14.64 eV, and the next band begins 1.85 eV above that.", "At the conduction-band bottom the band is so light that few k-points lie near it, so the shares within 0.3 eV of it may be off by 10 points.", "The rest of the states lies in shells that aren't named, such as most elements' outer s, or in no orbital, as between the atoms. At the conduction-band bottom it is so large that the named shells are a poor description. Most metals' empty p shells aren't projected on, so their neighbours' counts and shares take in part of that weight.", "The remaining notes are on the crystal's structure and ground state.", "Spin–orbit coupling takes the ground state's density of states at the Fermi level from 0.00 to 0.19 per eV per atom."]}, "run_times": {"this_property": ["Our DFT code, r²SCAN+rVV10 single point with density of states (8 atoms, 108 k-points, 605-point k-mesh for the density of states): 11 s on 16 vCPUs (AMD EPYC)."]}}